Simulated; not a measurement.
{"formula": "RhTiF6", "space_group": "P-1", "property": "refractive index and optical absorption", "method": {"name": "r²SCAN+U by independent particles, moved to HSE06's gap, without excitons, local fields, phonons or spin–orbit coupling", "program": "dft", "known_error": "We have no test on magnets, and in our tests on 54 other crystals with direct gaps over 1.2 eV, it missed the refractive index measured below the gap by 3% on average."}, "notes": ["The onsets share the error of HSE06's gap. In our one test on a magnet of a 4d or 5d metal HSE06's gap was about 2 eV wider than the measured one, and in 44 magnetic insulators of 3d metals it missed by 0.7 eV on average.", "The remaining notes are on the crystal's structure and ground state.", "r²SCAN+U can choose the wrong magnetic order, or give one to a crystal that really has none."], "caution": "Some of these results are doubtful; see the notes after them.", "values": {"refractive_index_at_long_wavelengths": 1.81, "electronic_permittivity": 3.27, "refractive_index_at_589_nm": 1.91, "refractive_index_at_589_nm_by_polarisation": {"at 21° from a": 1.86, "at 31° from c": 1.89, "at 58° from b": 1.97}, "birefringence_at_long_wavelengths": 0.088, "birefringence_at_589_nm": 0.114, "abbe_number": null, "onset_of_direct_absorption_at_1_per_μm_eV": 2.83, "onset_above_band_gap_eV": 0.25, "onset_of_direct_absorption_at_10_per_μm_eV": 3.35, "direct_absorption_at_589_nm_per_μm": 0, "efficiency_of_an_ideal_solar_cell_0.5_μm_thick_by_direct_absorption_percent": 6.6}, "structure": {"cell": {"a": 5.018, "b": 5.139, "c": 5.425, "alpha": 63.25, "beta": 89.66, "gamma": 61.3}, "sites": [["Rh", "1a", 0, 0, 0], ["Ti", "1f", 0.5, 0, 0.5], ["F", "2i", 0.1335, 0.134, 0.254], ["F", "2i", 0.2525, 0.1405, 0.7342], ["F", "2i", 0.4251, 0.437, 0.28]], "relaxed_in": "r²SCAN+U (U = 1.4 eV on Ti)", "starting_structure": "a calculated one from the Alexandria database"}, "ground_state": {"method": "r²SCAN+U", "program": "dft", "energy_above_hull_meV_per_atom": 65, "magnetic_order": "antiferromagnetic"}, "notes_on_the_results": {"notes": ["Every transition is moved up by 1.56 eV, which makes the least direct gap 2.58 eV, as in HSE06. That is also its band gap.", "The transition across r²SCAN+U's least direct gap is forbidden or nearly so: its Kane energy 2|p|²/m is under 0.01 eV. No transition at that point up to 3.0 eV higher has a mean Kane energy of 1 eV.", "Some polarisation reaches 1 per μm at 2.79 eV, and at 2.98 eV all of them do, a spread of 0.19 eV. The first polarisation lies at 31° from c and the last along c, 33° apart.", "Up to 10 eV, the mean ε₂, smoothed by 0.1 eV, has peaks of 3.6 at 3.7 eV, 1.2 at 6.5 eV, 3.6 at 8.0 eV and 3.0 at 8.8 eV.", "The mean index rises by 0.1110 from 656 to 486 nm, for an Abbe number of 8.2, which doesn't count, since the crystal absorbs at or near those wavelengths.", "Sunlight (AM1.5G) offers 5.3 mA/cm² above the band gap of 2.58 eV, of which a film 500 nm thick on a mirror, with no reflection at its front, absorbs 3.2. With only the radiative loss of a perfect absorber with that gap, a film's efficiency would be 6.6%. That is as uncertain as the absorption near the edge.", "The shift exceeds the gap that it corrects, so the strength of the absorption near the edge is uncertain. Where that absorption is strong, the index is uncertain too, even at long wavelengths. In a magnet one shift for all transitions is crude, and those within an ion's own shell, which colour many such crystals, are missing.", "The remaining notes are on the crystal's structure and ground state.", "The crystal has moments on Rh, which has no U, and in our tests on such compounds the gap in r²SCAN+U was typically a third of HSE06's.", "The ground state leaves out spin–orbit coupling, which is strong on Rh, and can change or remove the moments, and with them the order and any gap."]}, "run_times": {"this_property": ["HSE06 single point (16 atoms, 32 k-points, spin-polarised): 30 s on 16 vCPUs (AMD EPYC).", "r²SCAN+U single point with independent-particle optics (16 atoms, 192 k-points, 96-point k-mesh for the optics, 138 bands, k·p interpolation between the k-points, spin-polarised): 87 s on 16 vCPUs (AMD EPYC).", "r²SCAN+U single point with independent-particle optics (16 atoms, 192 k-points, 1 k-point for the optics, 41 empty bands, spin-polarised): 40 s on 16 vCPUs (AMD EPYC).", "Together these used 42 vCPU-minutes."]}}